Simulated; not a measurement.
{"material": "amorphous SiO₂/largely crystalline HfO₂ with an oxide layer of 75% La and 25% Sn", "family": "dipole layers between amorphous silica and largely crystalline hafnia", "design": {"dopant": "Sn", "codopant": "La", "share": 75}, "added_cations_1e14_per_cm2": {"La": 5.44, "Sn": 1.81}, "method": "Learned potentials made this structure. NEP89 quenched the two films, and PET-MAD relaxed them, and then, with every mass set to 25 u, melted the middle of the stack at 5000 K, held it at 3200 K for 4.5 ps, cooled it to 1400 K in 9 ps and then to 100 K, and relaxed it. r²SCAN at 500 eV (PAW, Γ point, dipole correction) then relaxed it for up to 12 steps, towards 0.12 eV/Å. Atoms tagged 0 stayed where the potentials put them, and those tagged 2 moved as one body. The undoped stacks' and crystalline oxides' values were calculated beforehand in the DFT code, with the same PAW files. A threshold shift is the vacuum step of a blank, which is the same stack with a layer of HfO₂, less this stack's.", "check_against_measurements": "This method missed its check: for six elements, differences between mean shifts were 0.32 V off, where 0.25 was allowed and predicting no change gives 0.44. That supports a large change's direction, and not its size. The other quantities are unchecked. No measured shift was compared for Sn.", "limits": "There is no silicon channel, gate metal or fixed charge, and the layer was put at the interface by hand. The potentials have no explicit long-range electrostatics. PET-MAD's energies favour large dipoles more than r²SCAN's do, so it probably exaggerates differences between layers. The slab's free faces can set its gap. The melt's height is fixed by an assumed volume for each oxide, which the added thickness mostly repeats.", "note": "This is one small glass. Its step scatters from glass to glass by 0.6 to 1.2 V, depending on the layer, so only the mean of many is a prediction. A state's shares are as the DFT code divides it among the atoms, and another division would give other shares.", "zero_of_the_shifts": "The blank only adds HfO₂ to HfO₂, which should shift nothing, yet its vacuum step lies 0.26 ± 0.05 V from that of the stack with no layer, for an unknown cause. So the zero of these shifts is unsure by about that much, and those from the blank were mostly more negative than the measured ones.", "threshold_shift_of_all_cells_V": {"mean": -0.511, "standard_error": 0.065, "cells": 123, "mean_from_the_stack_with_no_layer": -0.237}, "r2SCAN": {"vacuum_step_hafnia_less_silica_eV": -0.64, "slab_gap_eV": 2.656, "highest_filled_state_shares": {"O": 0.95, "Si": 0.0, "Hf": 0.04, "La": 0.0, "Sn": 0.0}, "lowest_empty_state_shares": {"O": 0.58, "Si": 0.03, "Hf": 0.01, "La": 0.03, "Sn": 0.35}, "threshold_shift_V": -0.93, "largest_force_left_eV_per_angstrom": 0.309, "dopants": {"La": {"effective_coordination_number": 5.14, "oxygen_bond_angstrom": 2.42, "share_of_its_oxygens_on_Si": 0.44, "share_of_its_oxygens_on_Hf": 0.52}, "Sn": {"effective_coordination_number": 4.04, "oxygen_bond_angstrom": 1.992, "share_of_its_oxygens_on_Si": 0.29, "share_of_its_oxygens_on_Hf": 0.43}}, "Si_O_Si_bridges": 43, "oxygens_on_one_Si": 11, "O_O_bonds": 0}, "structure_from_the_learned_potentials": {"cell_angstrom": [10.5, 10.5, 29.0], "elements": "O Si Si O O Si Si O O Si O O O O O O Si Si O O O O O Si O O O O O Si O O Si Si Si O O O O O Si O Si O O Si O Si O O O O O O Si Si Si O Si O Si O O O O O Si Si Si O O O O O O O Hf O O Hf Hf O Hf O Hf O O Hf O O O Hf O O Hf O Hf O O Hf O O O O Hf O O O Hf Hf O O O Hf O Hf O Hf O O O Hf O Hf O Hf O O O Hf O O Hf O O Hf O Hf O O O Hf O O O O La O O La O O O O Sn Sn O La O La La O La O O", "tags": "011101101001001000001100111100000101100011010011010001100011010011011000122121121211212112122221111211222212211222212111211221121211122122112122111111111111111111111", "positions_angstrom": [[3.617, 1.126, 7.149], [0.519, 0.989, 11.23], [8.823, 10.402, 17.862], [8.097, 0.89, 10.037], [2.63, 7.328, 5.323], [6.943, 5.815, 11.448], [3.21, 1.549, 11.244], [6.095, 4.151, 5.56], [6.323, 4.411, 12.119], [1.507, 3.139, 5.946], [9.418, 0.23, 5.777], [2.08, 8.439, 9.738], [2.141, 4.634, 5.706], [0.182, 6.115, 5.769], [6.116, 2.915, 9.933], [10.441, 2.784, 5.613], [6.279, 2.517, 5.75], [1.749, 6.162, 6.099], [7.219, 9.412, 6.628], [8.988, 1.961, 7.7], [5.254, 0.576, 15.039], [9.656, 1.154, 12.146], [2.459, 2.173, 5.049], [8.832, 9.543, 6.729], [4.612, 4.116, 15.146], [4.364, 8.429, 10.872], [9.637, 7.706, 10.643], [3.838, 8.25, 14.446], [9.32, 8.074, 6.333], [2.61, 7.685, 8.418], [4.846, 8.746, 6.09], [6.202, 2.205, 7.349], [6.778, 5.261, 6.55], [8.092, 0.834, 11.654], [9.443, 6.507, 6.705], [0.111, 1.302, 9.697], [6.964, 1.876, 12.187], [1.699, 2.822, 7.54], [9.465, 6.393, 8.336], [7.808, 2.2, 5.298], [2.647, 9.078, 11.13], [5.859, 6.324, 10.378], [3.26, 8.761, 5.866], [0.364, 5.376, 10.799], [5.09, 1.649, 5.033], [9.194, 1.832, 6.075], [3.06, 1.592, 9.641], [2.399, 7.8, 13.935], [9.324, 9.931, 8.228], [8.287, 5.436, 10.616], [3.969, 6.852, 8.732], [2.619, 8.9, 7.344], [6.53, 4.688, 8.05], [1.042, 9.972, 11.406], [5.937, 2.949, 11.524], [3.077, 2.262, 8.177], [6.088, 8.315, 6.996], [6.265, 6.781, 6.505], [9.601, 6.236, 10.015], [3.476, 10.488, 11.65], [3.602, 1.123, 5.519], [1.714, 1.972, 11.765], [8.343, 5.433, 6.206], [1.749, 6.509, 7.706], [7.758, 9.899, 12.286], [9.542, 9.706, 16.562], [5.746, 3.326, 8.427], [9.252, 0.903, 8.893], [5.068, 7.531, 9.702], [5.972, 8.356, 8.628], [3.092, 10.142, 5.016], [4.138, 3.494, 8.277], [4.204, 9.811, 19.642], [0.286, 7.885, 21.961], [0.334, 9.636, 23.915], [1.196, 3.778, 14.052], [1.7, 9.635, 22.44], [1.33, 9.59, 20.312], [1.63, 0.906, 18.394], [6.949, 2.628, 22.459], [10.409, 7.846, 19.841], [5.538, 0.883, 21.97], [7.942, 2.854, 18.306], [6.424, 7.649, 18.177], [9.541, 4.379, 23.551], [1.258, 7.802, 18.301], [8.393, 9.632, 23.981], [10.472, 4.394, 19.863], [9.164, 4.436, 18.238], [8.06, 4.378, 22.172], [6.79, 2.529, 20.072], [6.949, 6.129, 22.459], [3.136, 9.633, 23.975], [8.395, 6.132, 23.981], [1.7, 2.634, 22.438], [4.676, 1.412, 17.879], [5.337, 7.862, 19.831], [1.441, 4.277, 18.488], [6.618, 4.494, 18.37], [6.952, 9.63, 22.454], [9.223, 7.63, 18.229], [9.481, 9.887, 19.318], [5.579, 2.628, 23.931], [5.533, 4.378, 21.972], [1.699, 6.135, 22.44], [2.815, 7.885, 22.156], [1.387, 6.185, 20.262], [8.063, 7.88, 22.167], [9.539, 7.881, 23.55], [5.272, 4.406, 19.842], [6.662, 6.184, 20.33], [5.535, 7.874, 21.972], [8.394, 2.628, 23.984], [9.541, 0.881, 23.55], [5.58, 6.126, 23.931], [2.53, 9.413, 18.617], [0.283, 4.383, 21.959], [2.83, 2.704, 18.638], [8.18, 6.116, 16.368], [2.304, 6.122, 13.826], [0.336, 2.634, 23.916], [5.129, 2.245, 16.093], [6.429, 8.183, 14.998], [4.282, 4.382, 23.553], [5.578, 9.63, 23.922], [2.652, 6.045, 18.586], [3.932, 4.397, 18.211], [2.817, 0.882, 22.154], [4.137, 6.111, 20.067], [4.282, 7.881, 23.553], [4.23, 2.588, 20.085], [6.587, 9.594, 20.391], [0.139, 1.053, 19.856], [2.813, 4.387, 22.157], [0.335, 6.132, 23.917], [5.635, 0.812, 19.762], [0.288, 0.888, 21.959], [4.283, 0.881, 23.551], [7.237, 0.299, 18.053], [1.503, 2.6, 20.328], [8.066, 0.88, 22.164], [7.875, 6.169, 18.552], [3.136, 2.633, 23.967], [3.136, 6.135, 23.972], [2.666, 2.605, 16.364], [4.396, 2.476, 11.85], [9.763, 8.543, 12.622], [1.085, 8.542, 14.572], [2.079, 5.946, 16.512], [1.092, 0.676, 16.082], [9.558, 1.421, 17.795], [2.71, 9.875, 16.67], [2.23, 8.055, 12.322], [7.044, 6.857, 12.668], [2.639, 4.443, 15.364], [0.709, 5.268, 12.801], [9.417, 2.628, 20.036], [6.652, 5.884, 14.912], [9.334, 6.104, 20.159], [5.62, 9.213, 13.164], [5.234, 9.225, 16.614], [9.86, 6.411, 13.632], [10.295, 7.24, 16.27], [6.976, 2.694, 16.497], [3.813, 7.804, 18.236]]}, "structure_after_r2SCAN": {"cell_angstrom": [10.5, 10.5, 29.0], "elements": "O Si Si O O Si Si O O Si O O O O O O Si Si O O O O O Si O O O O O Si O O Si Si Si O O O O O Si O Si O O Si O Si O O O O O O Si Si Si O Si O Si O O O O O Si Si Si O O O O O O O Hf O O Hf Hf O Hf O Hf O O Hf O O O Hf O O Hf O Hf O O Hf O O O O Hf O O O Hf Hf O O O Hf O Hf O Hf O O O Hf O Hf O Hf O O O Hf O O Hf O O Hf O Hf O O O Hf O O O O La O O La O O O O Sn Sn O La O La La O La O O", "tags": "011101101001001000001100111100000101100011010011010001100011010011011000122121121211212112122221111211222212211222212111211221121211122122112122111111111111111111111", "positions_angstrom": [[3.617, 1.126, 7.149], [0.48, 0.834, 11.275], [8.48, 9.876, 17.396], [8.053, 0.923, 10.006], [2.63, 7.328, 5.323], [6.915, 5.773, 11.383], [3.159, 1.557, 11.226], [6.095, 4.151, 5.56], [6.232, 4.433, 12.118], [1.507, 3.139, 5.946], [9.418, 0.23, 5.777], [2.059, 8.365, 9.777], [2.141, 4.634, 5.706], [0.182, 6.115, 5.769], [6.1, 2.929, 9.936], [10.441, 2.784, 5.613], [6.279, 2.517, 5.75], [1.749, 6.162, 6.099], [7.219, 9.412, 6.628], [8.988, 1.961, 7.7], [4.8, 0.28, 14.656], [9.583, 0.957, 12.154], [2.459, 2.173, 5.049], [8.832, 9.543, 6.729], [4.29, 3.749, 14.838], [4.391, 8.506, 10.747], [9.563, 7.587, 10.706], [3.779, 7.493, 14.626], [9.32, 8.074, 6.333], [2.61, 7.685, 8.418], [4.846, 8.746, 6.09], [6.202, 2.205, 7.349], [6.778, 5.261, 6.55], [8.006, 0.798, 11.621], [9.443, 6.507, 6.705], [0.099, 1.189, 9.739], [6.97, 1.93, 12.176], [1.699, 2.822, 7.54], [9.465, 6.393, 8.336], [7.808, 2.2, 5.298], [2.637, 9.077, 11.142], [5.812, 6.292, 10.346], [3.26, 8.761, 5.866], [0.296, 5.238, 10.612], [5.09, 1.649, 5.033], [9.194, 1.832, 6.075], [3.006, 1.621, 9.631], [2.36, 7.426, 13.871], [9.324, 9.931, 8.228], [8.223, 5.342, 10.536], [3.969, 6.852, 8.732], [2.619, 8.9, 7.344], [6.53, 4.688, 8.05], [1.059, 9.843, 11.49], [5.892, 2.952, 11.522], [3.077, 2.262, 8.177], [6.088, 8.315, 6.996], [6.265, 6.781, 6.505], [9.548, 6.163, 9.973], [3.473, 10.51, 11.564], [3.602, 1.123, 5.519], [1.65, 1.877, 11.771], [8.343, 5.433, 6.206], [1.749, 6.509, 7.706], [7.511, 9.879, 12.163], [9.262, 9.204, 16.106], [5.746, 3.326, 8.427], [9.24, 0.896, 8.901], [5.072, 7.53, 9.676], [5.972, 8.356, 8.628], [3.092, 10.142, 5.016], [4.138, 3.494, 8.277], [3.807, 9.351, 19.215], [-0.148, 7.379, 21.563], [-0.099, 9.131, 23.518], [0.856, 3.518, 13.782], [1.267, 9.129, 22.043], [0.912, 9.098, 19.926], [1.247, 0.414, 18.012], [6.516, 2.122, 22.061], [9.996, 7.353, 19.444], [5.104, 0.377, 21.573], [7.597, 2.366, 17.92], [5.976, 7.088, 17.755], [9.107, 3.873, 23.153], [0.852, 7.303, 17.913], [7.959, 9.126, 23.583], [10.075, 3.908, 19.465], [8.8, 3.951, 17.811], [7.627, 3.872, 21.775], [6.392, 2.027, 19.69], [6.516, 5.623, 22.061], [2.702, 9.127, 23.577], [7.961, 5.626, 23.583], [1.266, 2.128, 22.04], [4.362, 0.964, 17.505], [4.925, 7.339, 19.447], [1.056, 3.782, 18.097], [6.236, 3.966, 17.979], [6.519, 9.124, 22.057], [8.798, 7.147, 17.832], [9.117, 9.377, 18.871], [5.146, 2.122, 23.534], [5.1, 3.872, 21.575], [1.265, 5.629, 22.043], [2.382, 7.379, 21.759], [0.971, 5.685, 19.87], [7.63, 7.374, 21.77], [9.106, 7.375, 23.153], [4.88, 3.888, 19.449], [6.247, 5.681, 19.927], [5.101, 7.368, 21.574], [7.96, 2.122, 23.586], [9.108, 0.376, 23.152], [5.146, 5.621, 23.534], [2.121, 8.913, 18.245], [-0.15, 3.878, 21.562], [2.423, 2.203, 18.257], [7.727, 5.638, 15.991], [2.167, 5.827, 13.391], [-0.097, 2.128, 23.519], [4.799, 1.894, 15.768], [6.326, 8.158, 14.77], [3.849, 3.876, 23.155], [5.145, 9.125, 23.524], [2.268, 5.556, 18.232], [3.551, 3.895, 17.816], [2.384, 0.377, 21.757], [3.729, 5.578, 19.704], [3.849, 7.375, 23.155], [3.808, 2.09, 19.713], [6.168, 9.09, 19.984], [-0.264, 0.554, 19.451], [2.38, 3.881, 21.759], [-0.098, 5.626, 23.52], [5.212, 0.339, 19.416], [-0.145, 0.382, 21.561], [3.85, 0.375, 23.154], [6.887, -0.31, 17.565], [1.084, 2.102, 19.93], [7.632, 0.375, 21.766], [7.467, 5.663, 18.147], [2.703, 2.128, 23.57], [2.703, 5.629, 23.574], [2.331, 2.144, 15.993], [4.343, 2.496, 11.826], [9.246, 8.275, 12.722], [0.958, 8.114, 14.374], [1.721, 5.493, 16.149], [0.797, 0.152, 15.652], [9.179, 0.905, 17.39], [2.45, 9.442, 16.349], [2.701, 8.182, 12.471], [7.07, 6.858, 12.552], [2.328, 3.984, 15.068], [0.496, 5.035, 12.578], [9.012, 2.137, 19.621], [6.045, 5.826, 14.706], [8.922, 5.606, 19.755], [5.347, 9.158, 13.013], [4.941, 8.935, 16.418], [9.631, 6.092, 13.47], [9.95, 6.662, 15.932], [6.672, 2.152, 16.122], [3.396, 7.307, 17.938]]}, "run_times": ["melt and quench of 2 cells with the learned potential PET-MAD, 64 runs (165 atoms): 2,073 to 5,273 s each on 4 vCPUs (AMD EPYC, Intel Xeon).", "r²SCAN relaxation, 128 runs (165 atoms): 131 to 2,076 s each on 16 vCPUs (AMD EPYC, Intel Xeon).", "HSE06 single point, 4 runs (165 atoms): 405 to 463 s each on 16 vCPUs (AMD EPYC)."]}